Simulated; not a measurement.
{"formula": "La2FeNiGe4", "space_group": "Amm2", "property": "Bader charges", "method": {"name": "r²SCAN, with Bader's analysis of the density", "program": "our DFT code", "known_error": "In our tests on over 100 crystals, our DFT code's and VASP's mean charges of an element differed by 0.01 e in the median, and by about 0.3 e at most, in perchlorates, where our DFT code's match a calculation with all the electrons."}, "notes": ["Sites are numbered by element in the order of the structure's list, and are given only where an element's atoms differ by 0.05 e or more.", "A Bader charge is not an oxidation state: in a salt it's usually smaller, and in an alloy it also counts how the atoms share the space.", "Our own script averages the atoms' charges, and gives any maximum of the density on a bond between two like atoms of a non-metal or metalloid to those atoms.", "Electrons between the atoms, as in an electride, count as an atom's unless the density has a maximum there.", "The remaining notes are on the crystal's structure and ground state.", "r²SCAN puts the magnetic metals Cr, Fe and Co too low in energy beside many of their compounds, so one that has been made can seem unstable, most of all where that element is among its competing phases.", "r²SCAN can give a metal moments that are too large, or that the real one lacks, and can choose the wrong order."], "values": {"mean_charges_e": {"La": 1.51, "Fe": -0.03, "Ni": -0.4, "Ge": -0.65}, "charges_of_unlike_sites_e": {"Ge1": -0.48, "Ge2": -0.88, "Ge3": -0.77, "Ge4": -0.45}, "mean_basin_volumes_Å3": {"La": 22.0, "Fe": 14.3, "Ni": 14.5, "Ge": 21.4}}, "structure": {"cell": {"a": 4.264, "b": 4.407, "c": 16.881}, "sites": [["La", "2a", 0, 0, 0], ["La", "2b", 0.5, 0, 0.2143], ["Fe", "2a", 0, 0, 0.7911], ["Ni", "2b", 0.5, 0, 0.4234], ["Ge", "2a", 0, 0, 0.3585], ["Ge", "2a", 0, 0, 0.6498], ["Ge", "2b", 0.5, 0, 0.5622], ["Ge", "2b", 0.5, 0, 0.8597]], "relaxed_in": "r²SCAN", "starting_structure": "a calculated one from the Open Quantum Materials Database"}, "ground_state": {"method": "r²SCAN", "program": "our DFT code", "energy_above_hull_meV_per_atom": 34, "magnetic_order": "antiferromagnetic"}, "run_times": {"this_property": ["Our DFT code, r²SCAN single point with Bader charges (16 atoms, 270 k-points, spin-polarised): 66 s on 16 vCPUs (AMD EPYC)."]}}